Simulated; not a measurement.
{"material": "InP/Cd₀.₁₈₇₅Mg₀.₈₁₂₅S₀.₁₂₅Se₀.₈₇₅ on InP(110)", "family": "junctions between semiconductors of different families", "design": {"substrate": "InP", "face": "110", "first": "InP", "second": "Cd0.1875Mg0.8125S0.125Se0.875"}, "junction": "InP/Cd₀.₁₈₇₅Mg₀.₈₁₂₅S₀.₁₂₅Se₀.₈₇₅ on InP(110)", "substrate": "InP", "face": "110", "method": "VASP. Each layer is strained to the substrate's lattice and relaxed in r²SCAN+rVV10. Its band edges are HSE06's, plus the shift that spin–orbit coupling gives the valence edge in r²SCAN. A superlattice of the two, relaxed in r²SCAN, lines them up. An alloy's conduction edge is the centre of its lowest unfolded valley. Its valence edge comes from the centre of its cell's three top levels, split again by the standard three-band formula, with its parents' calculated splitting under this strain and the cell's own strength of spin–orbit coupling.", "check_against_measurements": {"summary": "Against 14 measured junctions between families, the barrier for holes missed by 0.38 eV on average and by up to 0.75. Ten have germanium or its tin alloy as one side, six of them from one laboratory, and all ten steps came out too large in size. Only two join a III–V to a II–VI, and both came out about 0.2 eV too small. The other two, with silicon and copper chloride, came out 0.6 eV too small, and silicon-rich layers were left out of these rules after that was seen. Ten were measured on (001), where the offset depends on the interface's make-up, and all were calculated on (110). Barriers for electrons missed by 0.34 on average, their changes were no better than predicting none, and the gaps weren't scored.", "properties": {"barrier for holes": {"bar": "missed, with values 0.38 eV off on average against a bar of 0.34, though its error in a change is 0.17 where predicting no change has 0.49", "least_change_taken_as_resolved": "0.65 eV"}}, "failed": {"barrier for electrons": "an error in a change of 0.34 eV, against a bar of 0.17 and 0.33 for predicting no change"}}, "limits": "The atoms are at rest and the interfaces abrupt. Each layer is taken as coherent and uniform, whether or not it could be grown so. This method's gaps are mostly too small, by up to about 0.3 eV in cubic III–V compounds, 0.5 in cubic II–VI ones and 0.9 in ZnO, so it can close a narrow gap that is really open. Real interfaces between families mix and dope each other, which is left out. Against the centre of the top levels in cells of 256 atoms, in r²SCAN without spin–orbit coupling, an alloy's valence edge was mostly within 0.04 eV, but up to 0.12 too low in alloys of very unlike anions, whose highest, partly localised level lay up to 0.18 above it. The small cell also mixes the valleys, so the conduction edge can lie 0.3 eV above the cell's lowest level, and is then uncertain by about 0.1.", "definition": "A barrier is the step in energy that a carrier meets in passing from the first layer into the second, as the mean of the superlattice's two interfaces. For electrons it is the second layer's conduction edge less the first's, and for holes the first layer's valence edge less the second's.", "barriers_eV": {"HSE06": {"electrons": 0.495, "holes": 1.258}, "HSE06 with spin–orbit coupling": {"electrons": 0.495, "holes": 1.193}}, "alignment_as_calculated": "of type I, with both carriers in the first layer, though its smaller barrier is near enough to zero for the method's error to change the type", "first_layer": {"material": "InP", "cell": "four atoms", "unstrained_a_by_Vegards_law_A": 5.885, "mean_strain_in_plane_percent": 0.0, "strain_along_growth_axis_percent": -0.0, "mean_tensile_stress_in_plane_GPa": -0.0, "mean_bond_lengths_A": {"In–P": 2.548}, "band_gap_eV": {"HSE06": 1.411, "HSE06 with spin–orbit coupling": 1.384}, "HSE06_valleys_above_conduction_edge_eV": {"Γ": [0.0], "L": [0.81, 0.81, 0.81, 0.81], "X": [0.97, 0.97, 0.97], "Δ": [1.04, 1.04, 1.04]}, "r2SCAN_splitting_of_top_two_valence_bands_eV": 0.0, "structure_before_relaxing": {"cell_A": [[4.161, 0.0, 0.0], [0.0, 5.885, 0.0], [0.0, 0.0, 4.161]], "symbols": ["In", "P", "In", "P"], "positions_A": [[0.0, 0.0, 1.04], [0.0, 1.471, 3.121], [2.081, 2.942, 3.121], [2.081, 4.414, 1.04]]}, "structure_after_relaxing": {"cell_A": [[4.161, 0.0, 0.0], [0.0, 5.885, 0.0], [0.0, 0.0, 4.161]], "symbols": ["In", "P", "In", "P"], "positions_A": [[0.0, 0.0, 1.04], [0.0, 1.471, 3.121], [2.081, 2.942, 3.121], [2.081, 4.414, 1.04]]}}, "second_layer": {"material": "Cd0.1875Mg0.8125S0.125Se0.875", "cell": "one special quasirandom structure of 32 atoms", "unstrained_a_by_Vegards_law_A": 5.933, "mean_strain_in_plane_percent": -0.81, "strain_along_growth_axis_percent": 0.75, "mean_tensile_stress_in_plane_GPa": -0.6, "mean_bond_lengths_A": {"Cd–S": 2.562, "Cd–Se": 2.637, "Mg–S": 2.46, "Mg–Se": 2.56}, "band_gap_eV": {"HSE06": 3.164, "HSE06 with spin–orbit coupling": 3.072}, "HSE06_valleys_above_conduction_edge_eV": {"Γ": [0.0], "X": [1.01, 1.02, 0.99], "Δ": [1.18, 1.19, 1.16], "L": [1.7, 1.7, 1.62, 1.63]}, "splitting_of_top_two_valence_bands_from_its_parents_under_this_strain_eV": 0.049, "small_cells_own_highest_level_above_the_valence_edge_eV": -0.006, "structure_before_relaxing": {"cell_A": [[8.323, 0.0, 0.0], [0.0, 11.77, 0.0], [0.0, 0.0, 8.432]], "symbols": ["Cd", "Se", "Mg", "Se", "Mg", "S", "Mg", "S", "Cd", "Se", "Mg", "Se", "Cd", "Se", "Mg", "Se", "Mg", "Se", "Mg", "Se", "Mg", "Se", "Mg", "Se", "Mg", "Se", "Mg", "Se", "Mg", "Se", "Mg", "Se"], "positions_A": [[0.0, 0.0, 1.054], [0.0, 1.471, 3.162], [2.081, 2.942, 3.162], [2.081, 4.414, 1.054], [0.0, 0.0, 5.27], [0.0, 1.471, 7.378], [2.081, 2.942, 7.378], [2.081, 4.414, 5.27], [0.0, 5.885, 1.054], [0.0, 7.356, 3.162], [2.081, 8.828, 3.162], [2.081, 10.299, 1.054], [0.0, 5.885, 5.27], [0.0, 7.356, 7.378], [2.081, 8.828, 7.378], [2.081, 10.299, 5.27], [4.161, 0.0, 1.054], [4.161, 1.471, 3.162], [6.242, 2.942, 3.162], [6.242, 4.414, 1.054], [4.161, 0.0, 5.27], [4.161, 1.471, 7.378], [6.242, 2.942, 7.378], [6.242, 4.414, 5.27], [4.161, 5.885, 1.054], [4.161, 7.356, 3.162], [6.242, 8.828, 3.162], [6.242, 10.299, 1.054], [4.161, 5.885, 5.27], [4.161, 7.356, 7.378], [6.242, 8.828, 7.378], [6.242, 10.299, 5.27]]}, "structure_after_relaxing": {"cell_A": [[8.323, 0.0, 0.0], [0.0, 11.77, 0.0], [0.0, 0.0, 8.453]], "symbols": ["Cd", "Se", "Mg", "Se", "Mg", "S", "Mg", "S", "Cd", "Se", "Mg", "Se", "Cd", "Se", "Mg", "Se", "Mg", "Se", "Mg", "Se", "Mg", "Se", "Mg", "Se", "Mg", "Se", "Mg", "Se", "Mg", "Se", "Mg", "Se"], "positions_A": [[-0.004, 0.085, 1.007], [0.011, 1.514, 3.24], [2.087, 3.003, 3.246], [2.117, 4.322, 1.043], [-0.004, 0.04, 5.348], [0.011, 1.516, 7.325], [2.024, 2.938, 7.326], [2.125, 4.346, 5.302], [-0.002, 5.884, 1.06], [0.019, 7.424, 3.191], [2.117, 8.869, 3.183], [2.123, 10.285, 1.053], [0.05, 5.835, 5.292], [0.027, 7.431, 7.387], [2.133, 8.868, 7.385], [2.078, 10.326, 5.291], [4.159, 0.041, 1.06], [4.144, 1.474, 3.184], [6.232, 2.945, 3.174], [6.192, 4.336, 1.035], [4.161, 0.028, 5.294], [4.144, 1.478, 7.394], [6.295, 2.877, 7.383], [6.193, 4.354, 5.299], [4.148, 5.872, 1.04], [4.154, 7.309, 3.179], [6.226, 8.838, 3.184], [6.195, 10.269, 1.045], [4.093, 5.815, 5.279], [4.16, 7.311, 7.37], [6.226, 8.831, 7.367], [6.24, 10.316, 5.285]]}}, "superlattice_before_relaxing": {"cell_A": [[8.323, 0.0, 0.0], [0.0, 11.77, 0.0], [0.0, 0.0, 33.552]], "symbols": ["In", "P", "In", "P", "In", "P", "In", "P", "In", "P", "In", "P", "In", "P", "In", "P", "In", "P", "In", "P", "In", "P", "In", "P", "In", "P", "In", "P", "In", "P", "In", "P", "In", "P", "In", "P", "In", "P", "In", "P", "In", "P", "In", "P", "In", "P", "In", "P", "In", "P", "In", "P", "In", "P", "In", "P", "In", "P", "In", "P", "In", "P", "In", "P", "Cd", "Se", "Mg", "Se", "Mg", "S", "Mg", "S", "Cd", "Se", "Mg", "Se", "Cd", "Se", "Mg", "Se", "Mg", "Se", "Mg", "Se", "Mg", "Se", "Mg", "Se", "Mg", "Se", "Mg", "Se", "Mg", "Se", "Mg", "Se", "Cd", "Se", "Mg", "Se", "Mg", "S", "Mg", "S", "Cd", "Se", "Mg", "Se", "Cd", "Se", "Mg", "Se", "Mg", "Se", "Mg", "Se", "Mg", "Se", "Mg", "Se", "Mg", "Se", "Mg", "Se", "Mg", "Se", "Mg", "Se"], "positions_A": [[0.0, 0.0, 1.04], [0.0, 1.471, 3.121], [2.081, 2.942, 3.121], [2.081, 4.414, 1.04], [0.0, 0.0, 5.202], [0.0, 1.471, 7.282], [2.081, 2.942, 7.282], [2.081, 4.414, 5.202], [0.0, 0.0, 9.363], [0.0, 1.471, 11.444], [2.081, 2.942, 11.444], [2.081, 4.414, 9.363], [0.0, 0.0, 13.524], [0.0, 1.471, 15.605], [2.081, 2.942, 15.605], [2.081, 4.414, 13.524], [0.0, 5.885, 1.04], [0.0, 7.356, 3.121], [2.081, 8.828, 3.121], [2.081, 10.299, 1.04], [0.0, 5.885, 5.202], [0.0, 7.356, 7.282], [2.081, 8.828, 7.282], [2.081, 10.299, 5.202], [0.0, 5.885, 9.363], [0.0, 7.356, 11.444], [2.081, 8.828, 11.444], [2.081, 10.299, 9.363], [0.0, 5.885, 13.524], [0.0, 7.356, 15.605], [2.081, 8.828, 15.605], [2.081, 10.299, 13.524], [4.161, 0.0, 1.04], [4.161, 1.471, 3.121], [6.242, 2.942, 3.121], [6.242, 4.414, 1.04], [4.161, 0.0, 5.202], [4.161, 1.471, 7.282], [6.242, 2.942, 7.282], [6.242, 4.414, 5.202], [4.161, 0.0, 9.363], [4.161, 1.471, 11.444], [6.242, 2.942, 11.444], [6.242, 4.414, 9.363], [4.161, 0.0, 13.524], [4.161, 1.471, 15.605], [6.242, 2.942, 15.605], [6.242, 4.414, 13.524], [4.161, 5.885, 1.04], [4.161, 7.356, 3.121], [6.242, 8.828, 3.121], [6.242, 10.299, 1.04], [4.161, 5.885, 5.202], [4.161, 7.356, 7.282], [6.242, 8.828, 7.282], [6.242, 10.299, 5.202], [4.161, 5.885, 9.363], [4.161, 7.356, 11.444], [6.242, 8.828, 11.444], [6.242, 10.299, 9.363], [4.161, 5.885, 13.524], [4.161, 7.356, 15.605], [6.242, 8.828, 15.605], [6.242, 10.299, 13.524], [8.319, 0.085, 17.652], [0.011, 1.514, 19.885], [2.087, 3.003, 19.892], [2.117, 4.322, 17.688], [8.319, 0.04, 21.993], [0.011, 1.516, 23.97], [2.024, 2.938, 23.971], [2.125, 4.346, 21.948], [8.321, 5.884, 17.705], [0.019, 7.424, 19.836], [2.117, 8.869, 19.828], [2.123, 10.285, 17.698], [0.05, 5.835, 21.937], [0.027, 7.431, 24.032], [2.133, 8.868, 24.031], [2.078, 10.326, 21.936], [4.159, 0.041, 17.705], [4.144, 1.474, 19.83], [6.232, 2.945, 19.819], [6.192, 4.336, 17.68], [4.161, 0.028, 21.94], [4.144, 1.478, 24.039], [6.295, 2.877, 24.029], [6.193, 4.354, 21.944], [4.148, 5.872, 17.686], [4.154, 7.309, 19.825], [6.226, 8.838, 19.829], [6.195, 10.269, 17.69], [4.093, 5.815, 21.924], [4.16, 7.311, 24.015], [6.226, 8.831, 24.012], [6.24, 10.316, 21.93], [8.319, 0.085, 26.105], [0.011, 1.514, 28.339], [2.087, 3.003, 28.345], [2.117, 4.322, 26.141], [8.319, 0.04, 30.446], [0.011, 1.516, 32.423], [2.024, 2.938, 32.424], [2.125, 4.346, 30.401], [8.321, 5.884, 26.158], [0.019, 7.424, 28.289], [2.117, 8.869, 28.282], [2.123, 10.285, 26.152], [0.05, 5.835, 30.39], [0.027, 7.431, 32.485], [2.133, 8.868, 32.484], [2.078, 10.326, 30.389], [4.159, 0.041, 26.158], [4.144, 1.474, 28.283], [6.232, 2.945, 28.273], [6.192, 4.336, 26.133], [4.161, 0.028, 30.393], [4.144, 1.478, 32.493], [6.295, 2.877, 32.482], [6.193, 4.354, 30.397], [4.148, 5.872, 26.139], [4.154, 7.309, 28.278], [6.226, 8.838, 28.282], [6.195, 10.269, 26.143], [4.093, 5.815, 30.377], [4.16, 7.311, 32.468], [6.226, 8.831, 32.465], [6.24, 10.316, 30.383]]}, "superlattice_after_relaxing": {"cell_A": [[8.323, 0.0, 0.0], [0.0, 11.77, 0.0], [0.0, 0.0, 33.552]], "symbols": ["In", "P", "In", "P", "In", "P", "In", "P", "In", "P", "In", "P", "In", "P", "In", "P", "In", "P", "In", "P", "In", "P", "In", "P", "In", "P", "In", "P", "In", "P", "In", "P", "In", "P", "In", "P", "In", "P", "In", "P", "In", "P", "In", "P", "In", "P", "In", "P", "In", "P", "In", "P", "In", "P", "In", "P", "In", "P", "In", "P", "In", "P", "In", "P", "Cd", "Se", "Mg", "Se", "Mg", "S", "Mg", "S", "Cd", "Se", "Mg", "Se", "Cd", "Se", "Mg", "Se", "Mg", "Se", "Mg", "Se", "Mg", "Se", "Mg", "Se", "Mg", "Se", "Mg", "Se", "Mg", "Se", "Mg", "Se", "Cd", "Se", "Mg", "Se", "Mg", "S", "Mg", "S", "Cd", "Se", "Mg", "Se", "Cd", "Se", "Mg", "Se", "Mg", "Se", "Mg", "Se", "Mg", "Se", "Mg", "Se", "Mg", "Se", "Mg", "Se", "Mg", "Se", "Mg", "Se"], "positions_A": [[0.003, -0.02, 1.083], [-0.001, 1.532, 3.09], [2.081, 3.005, 3.069], [2.07, 4.387, 0.939], [0.001, 0.047, 5.168], [0.0, 1.522, 7.251], [2.081, 2.996, 7.254], [2.082, 4.465, 5.168], [0.0, 0.057, 9.338], [0.0, 1.523, 11.426], [2.08, 2.999, 11.43], [2.08, 4.465, 9.342], [-0.0, 0.059, 13.518], [-0.001, 1.518, 15.599], [2.106, 2.91, 15.512], [2.085, 4.478, 13.514], [0.003, 5.822, 1.155], [-0.0, 7.419, 3.119], [2.081, 8.892, 3.074], [2.08, 10.315, 0.969], [0.001, 5.939, 5.193], [0.001, 7.412, 7.269], [2.082, 8.881, 7.262], [2.083, 10.344, 5.175], [0.0, 5.937, 9.344], [0.0, 7.409, 11.421], [2.081, 8.884, 11.425], [2.08, 10.354, 9.343], [0.0, 5.944, 13.508], [-0.001, 7.409, 15.576], [2.106, 8.796, 15.498], [2.086, 10.365, 13.505], [4.161, -0.038, 1.13], [4.163, 1.536, 3.116], [6.243, 3.009, 3.088], [6.253, 4.392, 0.964], [4.161, 0.051, 5.187], [4.161, 1.523, 7.266], [6.242, 2.994, 7.26], [6.242, 4.468, 5.181], [4.161, 0.055, 9.348], [4.161, 1.527, 11.429], [6.242, 2.997, 11.425], [6.242, 4.466, 9.343], [4.161, 0.073, 13.524], [4.163, 1.456, 15.65], [6.217, 2.912, 15.495], [6.237, 4.481, 13.503], [4.159, 5.804, 1.107], [4.163, 7.411, 3.08], [6.244, 8.897, 3.064], [6.245, 10.315, 0.951], [4.161, 5.944, 5.173], [4.161, 7.408, 7.261], [6.242, 8.881, 7.259], [6.24, 10.344, 5.171], [4.161, 5.938, 9.345], [4.161, 7.41, 11.429], [6.242, 8.884, 11.427], [6.242, 10.353, 9.343], [4.161, 5.959, 13.528], [4.162, 7.341, 15.657], [6.216, 8.801, 15.508], [6.236, 10.365, 13.509], [8.325, 0.086, 17.668], [0.018, 1.467, 19.945], [2.095, 2.939, 19.936], [2.124, 4.344, 17.774], [8.323, 0.009, 22.043], [0.016, 1.485, 24.009], [2.037, 2.889, 23.995], [2.134, 4.297, 21.978], [8.326, 5.95, 17.616], [0.009, 7.367, 19.853], [2.103, 8.802, 19.875], [2.124, 10.237, 17.747], [0.049, 5.779, 21.954], [0.009, 7.384, 24.049], [2.115, 8.808, 24.05], [2.075, 10.281, 21.964], [4.159, 0.023, 17.706], [4.148, 1.417, 19.852], [6.234, 2.88, 19.85], [6.197, 4.35, 17.744], [4.163, -0.026, 21.959], [4.15, 1.43, 24.052], [6.293, 2.833, 24.05], [6.185, 4.303, 21.963], [4.156, 5.908, 17.718], [4.15, 7.271, 19.895], [6.22, 8.78, 19.889], [6.199, 10.235, 17.765], [4.092, 5.772, 21.978], [4.153, 7.274, 24.051], [6.211, 8.792, 24.045], [6.249, 10.279, 21.966], [8.329, 0.038, 26.131], [0.016, 1.476, 28.363], [2.098, 2.946, 28.339], [2.129, 4.281, 26.155], [8.322, 0.007, 30.464], [0.016, 1.45, 32.473], [2.013, 2.928, 32.439], [2.13, 4.293, 30.387], [8.325, 5.836, 26.178], [0.007, 7.383, 28.311], [2.108, 8.816, 28.285], [2.13, 10.235, 26.163], [0.047, 5.775, 30.398], [0.009, 7.361, 32.525], [2.1, 8.844, 32.5], [2.072, 10.278, 30.385], [4.156, 0.0, 26.167], [4.148, 1.42, 28.293], [6.229, 2.89, 28.278], [6.191, 4.291, 26.151], [4.163, -0.035, 30.387], [4.151, 1.468, 32.468], [6.316, 2.869, 32.521], [6.188, 4.296, 30.399], [4.154, 5.834, 26.163], [4.152, 7.269, 28.297], [6.214, 8.802, 28.287], [6.193, 10.235, 26.161], [4.092, 5.761, 30.378], [4.153, 7.306, 32.435], [6.226, 8.827, 32.486], [6.251, 10.276, 30.379]]}, "run_times": ["r²SCAN+rVV10 relaxation of a strained layer in VASP, 2 runs (4 to 32 atoms): 53 to 1,664 s each on 16 vCPUs (AMD EPYC, Intel Xeon).", "r²SCAN and HSE06 levels of a strained layer in VASP, 2 runs (4 to 32 atoms): 90 to 1,049 s each on 16 vCPUs (AMD EPYC, Intel Xeon).", "r²SCAN levels of a strained layer, without and with spin–orbit coupling, in VASP, 2 runs (4 to 32 atoms): 52 to 442 s each on 16 vCPUs (AMD EPYC, Intel Xeon).", "r²SCAN relaxation of the superlattice in VASP (128 atoms): 2,062 s on 60 vCPUs (Intel Xeon)."]}